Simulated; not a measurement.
{"formula": "Mn2TiSnO6", "space_group": "R3", "property": "magnetic ordering temperature, exchange couplings and magnons", "method": {"name": "r²SCAN+U (U = 1.7 eV on Mn and 1.4 eV on Ti) fit to collinear orders' energies, with a classical Monte Carlo", "program": "The DFT code and UppASD 6.0.2", "known_error": "On oxides and fluorides with a U it was mostly too low, and came within a quarter of the measured ordering temperature for 7 of 9 in our first test but only 1 of 11 in a second, where it gave 0.1 to 2 times the measured one, and it was far too high for a ferromagnetic iodide."}, "notes": ["The couplings are from the energies of collinear orders, with the relaxed crystal held. 14 runs were made, in cells of up to 20 atoms. The k-meshes have 48 to 98 points.", "The Curie–Weiss temperature is much rougher than an ordering temperature, and can have the wrong sign where couplings compete.", "A coupling's neighbours are the number of such pairs that an atom of its first site has, on average.", "With the same couplings, quantum spins S would have mean-field and Curie–Weiss temperatures (S + 1)/S times as large as these classical ones.", "With a U the couplings and magnons may still be too strong. Classical spins order too low, which can hide that in the temperature.", "An element's sites are numbered as they come in the structure.", "The values leave out spin–orbit coupling.", "The remaining notes are on the crystal's structure and ground state.", "In our tests on oxides of divalent Mn or Ni, the gap in r²SCAN with a U was mostly too narrow, by up to 1.8 eV.", "r²SCAN+U can choose the wrong magnetic order, or give one to a crystal that really has none."], "caution": "Some of these results are doubtful; see the notes after them.", "values": {"curie_temperature_K": 22, "mean_field_temperature_K": 44, "curie_weiss_temperature_K": -92, "model_keeps_the_order": true, "magnon_bandwidth_meV": 5.6, "mean_spins_with_what_they_induce_μB": {"Mn1": 5.0, "Mn2": 5.0}, "chief_couplings": [{"pair": "Mn1–Mn2", "distance_Å": 3.8, "neighbours": 3, "spins": "opposed", "J_meV": -3.23}, {"pair": "Mn1–Mn2", "distance_Å": 3.87, "neighbours": 3, "spins": "opposed", "J_meV": -2.51}, {"pair": "Mn1–Mn2", "distance_Å": 6.52, "neighbours": 3, "spins": "opposed", "J_meV": -0.11}, {"pair": "Mn1–Mn1", "distance_Å": 5.3, "neighbours": 6, "spins": "parallel", "J_meV": -0.42}, {"pair": "Mn1–Mn1", "distance_Å": 5.54, "neighbours": 6, "spins": "parallel", "J_meV": -0.93}, {"pair": "Mn2–Mn2", "distance_Å": 5.3, "neighbours": 6, "spins": "parallel", "J_meV": -0.14}, {"pair": "Mn2–Mn2", "distance_Å": 5.54, "neighbours": 6, "spins": "parallel", "J_meV": -0.59}]}, "structure": {"cell": {"a": 5.305, "c": 13.85}, "sites": [["Mn", "3a", 0, 0, 0], ["Mn", "3a", 0, 0, 0.4954], ["Ti", "3a", 0, 0, 0.219], ["Sn", "3a", 0, 0, 0.7173], ["O", "9b", 0.0514, 0.7131, 0.2862], ["O", "9b", 0.058, 0.3586, 0.7883]], "relaxed_in": "r²SCAN+U (U = 1.7 eV on Mn and 1.4 eV on Ti)", "starting_structure": "a calculated one from the Alexandria database"}, "ground_state": {"method": "r²SCAN+U", "program": "dft", "energy_above_hull_meV_per_atom": 39, "magnetic_order": "ferrimagnetic"}, "notes_on_the_results": {"notes": ["They are fitted to E = −Σ J e·e over pairs of unit vectors, so a positive J favours parallel spins. There are 7 couplings, out to 6.5 Å, which take in those of longer bonds. The fit misses the energies by 0.05 meV per spin, where those energies span 18 meV per spin.", "All of one atom's couplings add up to: Mn1 +9.48, Mn2 +13.2 meV. In such a sum each counts as positive where it favours this order. In the model, parallel spins lie 18 meV per spin above this order, with the structure held.", "Cooled in UppASD, the model ends in a spiral or canted state, 0.01 meV per spin below this order. That gain is only 0.2% of the cooled state's energy. In that state the Mn1–Mn2 pairs at 3.87 Å that are opposed in this order have a mean cosine of −0.92, and the Mn1–Mn1 pairs at 5.54 Å that are parallel in this order have a mean cosine of +0.77. That is so near to this order that it counts as the same.", "Couplings that oppose this order cancel 35% of those that favour it. The Monte Carlo's figure is sensitive to errors in that share.", "The magnons are from linear spin-wave theory without anisotropy, and long waves travel at 1.6 km/s in the fastest direction. The long waves' speed in the slowest direction couldn't be settled.", "The remaining notes are on the crystal's structure and ground state.", "Its opposed Mn moments are equal, as in an antiferromagnet, and it counts as ferrimagnetic only because no symmetry relates their sites."]}, "run_times": {"this_property": ["r²SCAN+U single point, 7 runs (spin-polarised): from 12 s (10 atoms, 98 k-points) to 23 s (20 atoms, 49 k-points) on 4 vCPUs (AMD EPYC), summing to 2.2 min.", "r²SCAN+U single point, 7 runs (20 atoms, 48 k-points, spin-polarised): 10 to 22 s each on 16 vCPUs (AMD EPYC), summing to 1.7 min.", "UppASD, classical Heisenberg Monte Carlo temperature scan with the model's ground state and spin waves (2 spins and 21 couplings per cell, supercells of some thousands of spins): 25 s on 16 vCPUs (Intel Xeon).", "Together these used 42 vCPU-minutes."]}}